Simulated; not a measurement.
{"formula": "AuNpI6", "space_group": "C2/m", "property": "Mössbauer parameters", "of": {"nucleus": "237Np"}, "method": {"name": "r²SCAN+rVV10", "program": "dft", "known_error": "In our tests its isomer shifts missed 6 measured ones by 6 mm/s on average, of a range of 92."}, "notes": ["The parameters are for atoms at rest. They are calculated with harder PAW data than usual. Velocities are for the γ ray of 59.54 keV. The coupling is eQVzz, for the ground level's tabulated quadrupole moment Q of +3886 mb (Stone, IAEA, INDC(NDS)-0833, 2021).", "The isomer shift is against NpAl₂, from the density at the nucleus by a straight line that is fitted to the measured shifts of 6 sites. So few sites, of which only one is in a metal, make the known error itself unsure. The one of Np(VI) was missed by 16 mm/s when it was left out of the fit. We haven't compared this nucleus's calculated couplings with measured ones.", "Spin–orbit coupling is left out, which can move the gradients at and beside Au, Np and I. In our tests it moved some heavy elements' by next to nothing, and Bi's in Bi₂Se₃ by over half.", "The gradients are those of the magnetic state, whose order, uneven filling of the orbitals or slight distortion can give a site a gradient or an asymmetry that the structure's symmetry forbids.", "The remaining notes are on the crystal's structure and ground state.", "A partly filled 5f shell has several states in r²SCAN, and a calculation can end in one that is up to 0.1 eV per atom above the lowest, with another gap and another ranking of the magnetic orders.", "The ground state's moments on neptunium are the spins alone, without the orbital moments that spin–orbit coupling brings. The real moments on neptunium, and their order, may be quite different, or they may vanish.", "r²SCAN puts the filled 5f levels of neptunium too high and the empty ones too low, which can close a gap, and then makes its magnetic order unreliable.", "Without a U, r²SCAN+rVV10 can turn an insulating oxide or halide with moments into a metal.", "r²SCAN+rVV10 can give a metal moments that are too large, or that the real one lacks, and can choose the wrong order."], "caution": "The crystal's structure or ground state is in some doubt; see the notes after the results.", "structure": {"cell": {"a": 7.506, "b": 12.301, "c": 7.587, "beta": 114.72}, "sites": [["Au", "2a", 0, 0, 0], ["Np", "2d", 0, 0.5, 0.5], ["I", "4i", 0.2727, 0, 0.7318], ["I", "8j", 0.225, 0.1688, 0.2342]], "relaxed_in": "r²SCAN+rVV10", "starting_structure": "a calculated one from the Alexandria database"}, "values": {"sites": {"Np": {"isomer_shift_mm_per_s": 3, "quadrupole_coupling_mm_per_s": null}}}, "ground_state": {"method": "r²SCAN+rVV10", "program": "dft", "energy_above_hull_meV_per_atom": 71, "magnetic_order": "ferrimagnetic", "kind_of_order_is_decided_in_this_method": false}, "notes_on_the_results": {"notes": ["At Np the calculation gives a quadrupole coupling eQVzz of −28.34 mm/s, from Vzz = −14.5 at 22° to its shortest bond (to I) and η = 0.71, with Vzz in 10²¹ V/m².", "No quadrupole coupling is given as a value, since the f shell may be partly filled, and this calculation can't be relied on for which of its orbitals are filled.", "No hyperfine field is given, since at Np it usually comes mostly from the 5f electrons' orbital moment, which needs spin–orbit coupling.", "The remaining notes are on the crystal's structure and ground state.", "The magnetic order is undecided, since the lowest states are too close to rank with confidence."]}, "run_times": {"this_property": ["r²SCAN+rVV10 single point with electric field gradients (8 atoms, 1,440 k-points, spin-polarised, 800 eV cutoff): 15 min on 32 vCPUs (Intel Xeon).", "r²SCAN+rVV10 single point with electric field gradients (8 atoms, 576 k-points, spin-polarised, 800 eV cutoff): 12 min on 16 vCPUs (Intel Xeon).", "Together these used 12 vCPU-hours."]}}